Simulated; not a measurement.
{"formula": "Li2TlSbBr6", "space_group": "R-3", "property": "spin–orbit splittings at the band edges", "method": {"name": "r²SCAN with spin–orbit coupling", "program": "dft", "known_error": "In our tests on 11 semiconductors with no atom heavier than tellurium, r²SCAN's split-off energies were typically 5% under the measured ones (in Carrier and Wei, arXiv:cond-mat/0403409), while its gaps are usually too narrow, and its spin splittings have had only one test against measurement (Sakano et al., arXiv:1205.3005)."}, "notes": ["The bands, and so the gap, were made self-consistent with spin–orbit coupling, with no atom moved.", "The crystal has an inversion, which with time reversal keeps every level twofold, so no band's spins are split.", "Coordinates of k are in the reciprocal axes of the conventional cell.", "The remaining notes are on the crystal's structure and ground state.", "Without spin–orbit coupling, the gap in r²SCAN+rVV10 of a halide of Tl or Pb is typically about 10% too narrow.", "With spin–orbit coupling a gap in r²SCAN+rVV10 is usually too narrow, so it needn't be nearer the real one than the gap without."], "values": {"r²SCAN_gap_without_the_coupling_eV": 2.59, "r²SCAN_gap_with_the_coupling_eV": 2.24, "valence_top_at": "Γ", "conduction_bottom_at": "Γ", "valence_spin_splitting_meV": 0, "valence_spin_splitting_coefficient_α_eV_Å": 0, "conduction_spin_splitting_meV": 0, "conduction_spin_splitting_coefficient_α_eV_Å": 0}, "structure": {"cell": {"a": 6.871, "c": 23.375}, "sites": [["Li", "6c", 0, 0, 0.1687], ["Tl", "3a", 0, 0, 0], ["Sb", "3b", 0, 0, 0.5], ["Br", "18f", 0.0056, 0.3421, 0.4332]], "relaxed_in": "r²SCAN+rVV10", "starting_structure": "a calculated one from the Alexandria database"}, "ground_state": {"method": "r²SCAN+rVV10", "program": "dft", "energy_above_hull_meV_per_atom": 35, "magnetic_order": "none"}, "notes_on_the_results": {"notes": ["Without the coupling, the conduction edge at the zone-boundary point k = (0, 0.5, 1) has three levels within 451 meV. With it, the second pair of levels there lies 553 meV higher than the first, and the third 753 meV higher. The closest fit to one threefold level has a split-off energy of 528 meV. That doesn't count as a value, since levels so far apart may be unrelated, and fit by chance.", "Without the coupling, the valence edge isn't a threefold level that lies clear of the other bands, so it gets no split-off energy."]}, "run_times": {"this_property": ["r²SCAN single point, 2 runs (10 atoms): 8 s (32 k-points) and 16 s (196 k-points) on 4 vCPUs (Intel Xeon).", "r²SCAN single point with band energies, 2 runs (10 atoms, 32 k-points): 11 s (bands at 25 k-points) and 22 s (bands at 51 k-points) on 4 vCPUs (Intel Xeon).", "r²SCAN+SOC single point with band energies (10 atoms, 32 k-points, with a search for the band edges over many further k-points): 9 s on 16 vCPUs (Intel Xeon).", "Together these used 6.2 vCPU-minutes."]}}